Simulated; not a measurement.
{"formula": "CaPd6Au2", "space_group": "P4_2/mnm", "property": "relaxed structure and formation energy", "method": {"name": "r²SCAN", "program": "dft", "known_error": "On alloys and other crystals with few anions or none in our tests, it missed measured formation enthalpies by 0.05 eV per atom and volumes by 1.5% on average. Its competing phases and elements may have used any of our builds. Put on one zero, their energies agreed within 0.13 meV per atom in nine of ten, but about one magnetic run in fifty ended in another state."}, "notes": ["A learned potential took the relaxation's first steps, and DFT finished it. No distortion of lower symmetry was looked for, except any that an order of spins or orbitals brings, so the crystal may be unstable against one.", "The values with spin–orbit coupling rest on a further run, with no atom moved. All the others leave it out.", "The hull is built from a list of measured and predicted phases of these elements, in the same method. Most of those were relaxed by a learned potential and then loosely by DFT, which in a few left the potential's cell as it was.", "In our tests the cohesive energies of 22 transition metals missed by 0.4 eV per atom on average, and a compound carries its elements' errors in proportion.", "The states at the Fermi level are averaged over about 0.1 eV.", "A label such as Pd1 counts that element's sites, in the structure's order.", "The formation energy is relative to fcc Ca, fcc Pd (ferromagnetic in r²SCAN, unlike the real metal; the moments lower that metal by about 10 meV per Pd atom) and fcc Au.", "Our list of phases has no other structure of this formula, so none was compared."], "values": {"formation_energy_eV_per_atom": -0.305, "energy_above_hull_meV_per_atom": 15, "cohesive_energy_eV_per_atom": 4.03, "band_gap_eV": 0.0, "states_at_fermi_level_per_eV_per_atom": 0.77, "unenhanced_sommerfeld_coefficient_mJ_per_K2_per_mol_of_atoms": 1.8, "density_g_per_cm3": 12.07, "volume_Å3_per_atom": 16.4, "magnetic_order": "none", "formation_energy_with_spin_orbit_eV_per_atom": -0.307, "band_gap_with_spin_orbit_eV": 0.0, "states_at_fermi_level_with_spin_orbit_per_eV_per_atom": 0.77, "dimensions_of_bonding": 3, "is_polar": false, "nearest_neighbours_Å": {"Pd–Pd": 2.76, "Pd–Au": 2.78, "Ca–Pd": 2.87}, "neighbours": {"Ca": "8 Pd at 2.87 Å and 4 Au at 2.93 Å [cuboctahedron]", "Pd1": "4 Au (2 at 2.78 and 2 at 2.92 Å), 6 Pd (2 at 2.80 and 4 at 2.89 Å) and 2 Ca at 2.87 Å [cuboctahedron]", "Pd2": "8 Pd at 2.76 to 2.89 Å, 3 Au (1 at 2.80 and 2 at 2.86 Å) and 1 Ca at 2.87 Å [cuboctahedron]", "Au": "10 Pd at 2.78 to 2.92 Å and 2 Ca at 2.93 Å [cuboctahedron]"}, "lowest_mixture_of_other_formulas": [{"formula": "CaPd3Au2", "space_group": "P6/mmm", "share_of_atoms": 0.667, "formation_energy_eV_per_atom": -0.481, "structure_is_from": "Alexandria"}, {"formula": "Pd", "share_of_atoms": 0.333}], "energy_above_that_mixture_meV_per_atom": 15}, "structure": {"cell": {"a": 8.508, "c": 4.077}, "sites": [["Ca", "2a", 0, 0, 0], ["Pd", "4f", 0.3317, 0.3317, 0], ["Pd", "8i", 0.0032, 0.3376, 0], ["Au", "4g", 0.3256, 0.6744, 0]], "relaxed_in": "r²SCAN", "before_relaxation": {"source": "a calculated one from the Alexandria database", "space_group": "P4_2/mnm", "cell": {"a": 8.58, "c": 4.122}, "sites": [["Ca", "2a", 0, 0, 0], ["Pd", "4f", 0.3311, 0.3311, 0], ["Pd", "8i", 0.0022, 0.3374, 0], ["Au", "4g", 0.3262, 0.6738, 0]]}}, "notes_on_the_results": {"notes": ["The relaxed crystal is itself among the listed phases, one from Alexandria.", "No lower state came from starting with parallel or opposed spins."]}, "run_times": {"relaxation_and_ground_state": ["The learned potential PET-MAD, first guess at the structure, which DFT may not use (18 atoms): 11 s on 4 vCPUs (Intel Xeon).", "r²SCAN single point, 7 runs (18 atoms): from 14 s (32 k-points, spin-polarised) to 41 s (300 k-points) on 4 vCPUs, summing to 2.9 min.", "r²SCAN single point, 4 runs (18 atoms, 108 k-points, spin-polarised, light settings): 16 to 44 s each on 16 vCPUs, summing to 1.9 min.", "r²SCAN relaxation (18 atoms, 160 k-points, 5 steps): 21 s on 16 vCPUs (Intel Xeon).", "r²SCAN single point with band energies (18 atoms, 160 k-points, bands at 103 k-points): 12 s on 16 vCPUs (AMD EPYC).", "r²SCAN single point with density of states (18 atoms, 64 k-points, 512-point k-mesh for the density of states): 20 s on 16 vCPUs (Intel Xeon).", "r²SCAN+SOC single point with density of states (18 atoms, 64 k-points, 512-point k-mesh for the density of states): 75 s on 16 vCPUs (Intel Xeon).", "Together these used 77 vCPU-minutes."]}}